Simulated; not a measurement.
{"step": "CH2NH* → CH2* + NH*", "face": "θ-CuAl₂(001)", "about": "Part of a network of reactions for the thermal atomic layer deposition of CuAl2 on itself. The slab was cut from the crystal at rev-vdW-DF2's lattice (a = 6.044, c = 4.870 Å), and is 7.1 Å thick, with its lowest 55% of atoms held and Al outermost. In rev-vdW-DF2 it had the lowest surface energy of 29 endings of 9 low-index faces that aren't polar, each in its smallest cell, at chemical potentials midway between those of the film's equilibria with its two neighbouring solids. In rev-vdW-DF2's tests of this slab with Cl, CO and an adatom, a finer k-mesh than the energies' moved an energy of adsorption by up to 0.07 eV (5.8%), a wider cell (where the site was the same) by 0.02 eV (1.8%), and more held layers by 0.10 eV (8.0%), where the percentages are of those energies' mean size. The film is taken to be this form of the crystal, though it may grow in another, or be amorphous.", "method": "Plane-wave PAW DFT in our DFT code. rev-vdW-DF2 made the structures and vibrations, from starts that learned potentials proposed, and r²SCAN+rVV10, optB88-vdW and RPBE are single points on those structures. optB88-vdW is close kin to rev-vdW-DF2, so their agreement shows little, and RPBE has no dispersion, so it binds large fragments too weakly. A star marks what is adsorbed. Each fragment is alone in its cell on a clean face, where a film that grows is crowded and rough. Energies are electronic, with no zero-point energy unless they say so. The slab is Al64Cu24, with its lowest 48 atoms held, in a cell of 1.46 nm² by 22.5 Å, with a dipole correction. Its k-mesh is 3×3 for structures and 3×3 for energies, which are extrapolated from a Gaussian smearing of 0.2 eV. Each energy had a search for lower electronic states. rev-vdW-DF2's also tested for a magnet, and the other methods have spin only where it found one. Wavenumbers are with the slab held still, so by the reduced mass the stretch of a bond to one of its atoms is too low, by up to about half where that atom is much the lighter. Reactants and products are each at their lowest found, and apart, from runs that aren't among those timed here. Free molecules and solids were relaxed in rev-vdW-DF2 too, in cells and meshes of their own, and each method has one cutoff for them and the slab. Atoms count as bonded within 1.22 times the sum of their covalent radii plus 0.1 Å, and hollows of different stacking aren't told apart.", "search": "The learned potential PET-MAD began 18 scans and 40 guesses with the bonds half made, and refined the lowest, which it also tried at 24 other places. Another learned potential climbed from 32 copies of the lowest tops. DFT tried 2 of the lowest paths, and a lower one may exist. Moves between sites and conformers are taken to be faster than the step. One calculator jumped between all these structures, which is the likely cause of any warning on its trajectory's energy.", "known_errors": ["Against 15 barriers of small molecules on Ru, Rh, Ir and NiAl, derived from measurements (three are those of functionals that match molecular beams, one of them RPBE), the mean absolute error was 0.41 eV (46% of the mean size) in rev-vdW-DF2, 0.50 (55%) in r²SCAN+rVV10, 0.35 (39%) in optB88-vdW and 0.16 (18%) in RPBE. On average rev-vdW-DF2 put the 7 from the gas 0.56 eV (77%) too low, the 5 splittings on the surface 0.29 eV (31%) too low and the 3 recombinations 0.28 eV (22%) too high. In rev-vdW-DF2, 29 differences between them of over 0.2 eV (0.87 on average) were 58% off, and 86% had the right sign. So rev-vdW-DF2 missed our pass mark (0.2 eV and 25%, with differences under 50% off and 85% right in sign). RPBE met it. Trends between faces are barely tested. No measured case had a halogen, a precursor or a large ligand, or was on Mo or a silicide.", "A random 162 steps were searched again on PET-MAD alone, about three times as hard and from another seed. In rev-vdW-DF2 its top was over 0.1 eV lower (about 14% of a typical barrier) in 24, and that much higher in 11. Only 10 of the lower ones were converged saddles that lead to the products, and those were at most 0.5 eV lower.", "As a test of the program alone, VASP made r²SCAN+rVV10 single points on the same structures for 1099 steps of smaller fragments without spin. Its barriers differed from our DFT code's by a mean 0.004 eV (0.6% of their mean size), and by at most 0.03."], "outcome": "The top is a saddle that was converged on DFT's forces, with a negative curvature along its mode. DFT relaxations from its two sides gave the structures before and after it. Those could stop at 0.05 eV/Å, so either may be a shelf and no true minimum.", "top_above_the_reactants_eV": {"rev-vdW-DF2": 1.45, "r²SCAN+rVV10": 1.59, "optB88-vdW": 1.38, "RPBE": 1.45, "range": "0.21 eV, 14% of their mean size (0.21 eV without RPBE)"}, "top_above_the_free_molecule_eV": {"rev-vdW-DF2": -1.09, "r²SCAN+rVV10": -1.26, "optB88-vdW": -1.21, "RPBE": -0.44, "range": "0.82 eV, 82% of their mean size (0.17 eV without RPBE)", "signs": "agree"}, "reaction_energy_eV": {"rev-vdW-DF2": -0.94, "r²SCAN+rVV10": -1.11, "optB88-vdW": -1.02, "RPBE": -0.95, "range": "0.17 eV, 17% of their mean size (0.17 eV without RPBE)", "signs": "agree"}, "rates": {"about": "By transition-state theory, at kT/h over the highest in free energy of the top and the two sides, with no tunnelling, diffusion or count of equivalent paths. Where two fragments meet, a constant is per site, and is to be multiplied by both coverages. The adsorbate's atoms vibrate harmonically on a rigid slab, with imaginary modes and those under 50 cm⁻¹ raised to that, which understates the entropy of what is loosely bound.", "°C": [200, 300, 400], "forward": {"rev-vdW-DF2_zero_point_change_to_the_top_eV": -0.14, "rev-vdW-DF2_prefactor_over_the_top_at_300_°C_per_s": "3.9e+13", "log10_rate_constant_per_s": {"rev-vdW-DF2": [-0.4, 2.1, 3.9], "r²SCAN+rVV10": [-1.9, 0.9, 2.9], "optB88-vdW": [0.3, 2.7, 4.4], "RPBE": [-0.5, 2.1, 3.9], "range": [2.2, 1.8, 1.5], "range_without_RPBE": [2.2, 1.8, 1.5]}}, "backward": {"rev-vdW-DF2_zero_point_change_to_the_top_eV": -0.04, "rev-vdW-DF2_prefactor_over_the_top_at_300_°C_per_s": "2.5e+13", "log10_rate_constant_per_s": {"rev-vdW-DF2": [-11.7, -7.3, -4.1], "r²SCAN+rVV10": [-15.0, -10.0, -6.4], "optB88-vdW": [-11.8, -7.3, -4.2], "RPBE": [-11.9, -7.4, -4.2], "range": [3.3, 2.7, 2.3], "range_without_RPBE": [3.3, 2.7, 2.3]}}, "from_the_gas": {"about": "Of an ideal gas that is trapped at every collision, and then either leaves or takes this step, on 15 sites a nm².", "collisions_per_site_and_s_at_10_Pa": [15000.0, 14000.0, 13000.0], "log10_chance_per_collision": {"rev-vdW-DF2": [0.0, 0.0, 0.0], "r²SCAN+rVV10": [0.0, 0.0, 0.0], "optB88-vdW": [0.0, 0.0, 0.0], "RPBE": [0.0, -0.2, -0.5], "range": [0.0, 0.2, 0.5], "range_without_RPBE": [0.0, 0.0, 0.0]}}}, "in_rev-vdW-DF2": {"apart": {"CH2NH*": "C to 1 Al; N to 2 Al", "CH2*": "C to 2 Al", "NH*": "N to 3 Al"}, "along_the_path": {"before": {"eV_against_the_top_on_the_structures_mesh": -1.45, "parting_C1–N4_Å": 1.51, "bonded": "C to 1 Al; N to 2 Al"}, "top": {"eV_against_the_top_on_the_structures_mesh": 0.0, "parting_C1–N4_Å": 2.33, "bonded": "C to 1 Al; N to 2 Al"}, "after": {"eV_against_the_top_on_the_structures_mesh": -1.66, "parting_C1–N4_Å": 2.88, "bonded": "C to 2 Al; N to 3 Al"}}, "at_the_top": {"bonds_to_the_slab_Å": {"C1–Al(s)": [1.95], "N4–Al(s)": [1.89, 1.89]}, "own_bonds_Å": {"C1–H2": 1.1, "C1–H3": 1.1, "N4–H5": 1.02}, "bader_charge_e": -2.12, "bader_charges_e": {"C1": -0.74, "H2": 0.01, "H3": 0.01, "N4": -1.78, "H5": 0.38}, "work_function_eV": {"clean": 4.06, "with_it": 3.89}, "largest_move_of_a_slab_atom_Å": 0.31, "wavenumbers_cm-1": "437i 105 151 472 482 505 533 572 603 771 807 1323 2960 3042 3437", "structure_Å": "C1 0.00 0.00 1.96; H2 -0.53 0.74 2.56; H3 0.75 -0.54 2.56; N4 1.55 1.55 1.16; H5 1.75 1.76 2.14; Al(s) -0.70 -0.69 0.28; Al(s) 2.38 0.27 0.06; Al(s) 0.27 2.39 0.05"}}, "notes": ["No barrier was sought between the gas and its adsorbed state."], "run_times": ["a search for a fragment's poses with the learned potential PET-MAD (93 atoms): 245 s on 16 vCPUs (AMD EPYC).", "a search for a step's saddles with the learned potential PET-MAD (93 atoms): 803 s on 16 vCPUs (AMD EPYC).", "rev-vdW-DF2 search for a saddle and its ends in our DFT code, with the learned potential PET-MAD choosing the steps (93 atoms): 1,162 s on 16 vCPUs (AMD EPYC).", "rev-vdW-DF2 relaxation of a slab in our DFT code (88 atoms): 45 s on 16 vCPUs (AMD EPYC).", "rev-vdW-DF2 single point on a slab in our DFT code, with a search for lower electronic states, 3 runs (88 to 93 atoms): 23 to 341 s each on 16 vCPUs (AMD EPYC).", "r²SCAN+rVV10 single point on a slab in our DFT code, with a search for lower electronic states, 2 runs (88 to 93 atoms): 96 to 153 s each on 16 vCPUs (AMD EPYC).", "optB88-vdW single point on a slab in our DFT code, with a search for lower electronic states, 2 runs (88 to 93 atoms): 29 to 45 s each on 16 vCPUs (AMD EPYC).", "RPBE single point on a slab in our DFT code, with a search for lower electronic states, 2 runs (88 to 93 atoms): 28 to 41 s each on 16 vCPUs (AMD EPYC).", "searches for saddles and their ends with a learned potential, and not DFT (93 atoms): 20 s on one shared H100.", "rev-vdW-DF2 force constants of an adsorbate by finite differences in our DFT code (93 atoms): 777 s on 16 vCPUs (AMD EPYC)."]}